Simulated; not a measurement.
{"formula": "CuFe2O4", "space_group": "Imma", "property": "relaxed structure and ground state", "method": {"name": "revPBE", "program": "dft", "in_general": "The crystal is relaxed with density functional theory in a plane-wave PAW code, using revPBE, a GGA functional, with spin. DFT starts from a learned potential's guess (PET-MAD or PET-OMat) where that lies near the starting structure, and from the starting structure too where the guess goes far. A few collinear magnetic orders are tried wherever a moment survives, and the relaxation keeps the starting symmetry unless such an order lowers it. All this is at 0 K, for perfectly ordered crystals, without zero-point energy, spin–orbit coupling, a Hubbard U or long-range dispersion forces.", "caveats": ["The ground state's runs didn't search the filling of the open d or f shell, so a state of lower energy, perhaps with a gap, may have been missed.", "CuFe₂O₄ is a mostly inverse spinel, cubic when quenched and tetragonal when cooled slowly, with Cu and Fe mixed on the octahedral sites. This is an ordered model of the wholly inverse one, in Imma."]}, "values": {"volume_Å3_per_atom": 10.97, "density_g_per_cm3": 5.17, "formation_energy_eV_per_atom": -0.94, "band_gap_eV": 0.0, "magnetic_order": "ferrimagnetic", "net_spin_moment_μB_per_formula_unit": 0.98, "largest_atomic_spin_moment_μB": 3.55}, "structure": {"cell": {"a": 5.805, "b": 5.817, "c": 9.095}, "sites": [["Cu", "4a", 0, 0, 0], ["Fe", "4c", 0.25, 0.25, 0.25], ["Fe", "4e", 0, 0.25, 0.6117], ["O", "8h", 0, 0.0135, 0.2702], ["O", "8i", 0.2338, 0.25, 0.0125]], "relaxed_in": "revPBE", "starting_structure": "a guess, made by putting its elements into the structure of NiFe2O4 from the Materials Project", "before_relaxation": {"space_group": "Imma", "cell": {"a": 5.936, "b": 5.939, "c": 8.341}, "sites": [["Cu", "4a", 0, 0, 0], ["Fe", "4c", 0.25, 0.25, 0.25], ["Fe", "4e", 0, 0.25, 0.6225], ["O", "8h", 0, 0.0135, 0.2477], ["O", "8i", 0.2404, 0.25, 0.0084]]}}, "notes_on_the_results": {"notes": ["Relaxed CuFe₂O₄: space group Imma, 14 atoms in the primitive cell, 10.97 Å³ per atom, 5.17 g/cm³", "Neighbours: Cu has 6 O (4 at 1.99 and 2 at 2.46 Å) [CuO₆ octahedron, uneven bonds, angles 85 to 95°]. Fe1 has 6 O (4 at 2.01 and 2 at 2.16 Å) [FeO₆ octahedron, angles 86 to 94°]. Fe2 has 4 O (2 at 1.87 and 2 at 1.91 Å) [FeO₄ tetrahedron]. O1 has 3 Fe (1 at 1.87 and 2 at 2.01 Å) and 1 Cu at 2.46 Å. O2 has 2 Fe at 1.91 and 2.16 Å and 2 Cu at 1.99 Å. The shortest Fe–Fe distance is 2.90 Å, Cu–Cu 2.91 Å and Cu–Fe 3.06 Å.", "Formation energy: −0.940 eV per atom, from fcc Cu (space group Fm-3m), ferromagnetic bcc Fe (space group Im-3m) and O₂ molecules.", "Magnetism: ferrimagnetic, with a net moment of 0.98 μB per formula unit (μ₀M = 0.149 T). Spins are parallel out to 2.90 Å, and opposed in all of the Fe1–Fe2 pairs at 3.49 Å and in none of the Fe2–Fe2 pairs at 3.55 Å. The moments within atomic spheres, whose radii are about 0.4 of each atom's shortest bond and so grow with it, are Cu 0.49, Fe1 3.55, Fe2 −3.23, O1 0.07, O2 0.09 μB.", "This is the lowest state found from 39 collinear starts. On one structure close to the final one, rougher runs with fewer k-points give the states these energies in meV per Fe, by the share of pairs that are opposed: this order (none of Fe1–Fe1 at 2.90 Å, all of Fe1–Fe2 at 3.49 Å and none of Fe2–Fe2 at 3.55 Å), −385; none of Fe1–Fe1 at 2.90 Å, all of Fe1–Fe2 at 3.49 Å and all of Fe2–Fe2 at 3.55 Å, −256; all of Fe1–Fe1 at 2.90 Å, half of Fe1–Fe2 at 3.49 Å and none of Fe2–Fe2 at 3.55 Å, −205; parallel on Fe1 and Fe2 with Cu opposed, 0. With each relaxed and with the full k-points, this state lies 246 meV per Fe below the state whose large Fe spins are parallel. The list leaves out further states, from −147 up.", "Band gap (revPBE): none, as the valence and conduction bands overlap, by at least 0.16 eV. The density of states at the Fermi level, averaged over about 0.1 eV, is 0.09 per eV per atom. Its spin polarisation is 23%, in favour of the minority spin. It isn't a half-metal: the minority spin has a gap of 0.13 eV, but the Fermi level lies 0.05 eV above it."]}, "run_times": {"this_calculation": ["The learned potential PET-OMat, first guess at the structure, which DFT may not use (14 atoms): 7 s on 4 vCPUs (AMD EPYC).", "revPBE single point, 17 runs (spin-polarised): from 11 s to 2.6 min (both of those: 14 atoms, 5×5×5 k-mesh, light settings) on 4 vCPUs, summing to 14 min.", "revPBE single point (14 atoms, 5×5×5 k-mesh, spin-polarised, light settings): 44 s on 16 vCPUs (AMD EPYC).", "revPBE relaxation, 8 runs (14 atoms, spin-polarised): from 10 s (245 k-points, 6 steps) to 21 s (245 k-points, 15 steps) on 16 vCPUs (AMD EPYC), summing to 98 s.", "revPBE single point, 25 runs: from 7 s (14 atoms, 5×5×5 k-mesh, light settings) to 56 s (28 atoms, 64 k-points, spin-polarised, light settings) on 4 vCPUs, summing to 8.7 min.", "revPBE single point, 6 runs (14 atoms, spin-polarised): from 8 s (5×5×5 k-mesh, light settings) to 37 s (576 k-points) on 16 vCPUs, summing to 98 s.", "revPBE single point with band energies, 5 runs (14 atoms, 576 k-points, spin-polarised): from 18 s (bands at 7 k-points) to 71 s (bands at 406 k-points) on 16 vCPUs, summing to 2.8 min.", "Together these used 3.3 vCPU-hours."]}}